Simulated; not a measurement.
{"formula": "Hf2ZrPd3", "space_group": "Cmmm", "property": "orbital make-up of the electronic states", "method": {"name": "r²SCAN, with Löwdin's projections of the states", "program": "our DFT code", "known_error": "In our tests on 61 crystals, our DFT code and VASP agreed within 0.05 eV on a centre and 1 point on a share nine times in ten, but another choice of orbitals often changes a share by 10 to 60% of itself, and typically moves a centre by 0.1 eV, or by 0.3 for an early metal's d and 0.7 for a metal's p."}, "notes": ["Our DFT code projects the states on free atoms' orbitals, made orthogonal by Löwdin's method, and our own script averages over energy, so counts and shares are approximate.", "A shell's centre is the mean energy of the middle 80% of its filled states, over all its element's atoms, and its marks are the means around their 10% and 90% points. Its count includes its share of the bonds, so a formally empty shell has one too.", "Energies are from the Fermi level, and states are counted down to −12 eV, or −17 for Hf 5d and Zr 4d. A shell may have gaps between its marks, so its centre is a mean and needn't be a level. Weight in a distant band can pull a mark far out, and the centre too.", "Densities of states are of both spins, and are converged to about 5%, except beside narrow peaks and in dips. Those at the Fermi level are averaged over about 0.1 eV, so beside a steep edge they take in its tail.", "The rest of the states lies in shells that aren't named, such as most elements' outer s, or in no orbital, as between the atoms. Most metals' empty p shells aren't projected on, so their neighbours' counts and shares take in part of that weight.", "These states are calculated without spin–orbit coupling, which would split Hf 5d."], "caution": "The crystal's structure or ground state is in some doubt; see the notes after the results.", "values": {"filled_shells": {"Hf 5d": {"electrons_per_atom": 2.9, "centre_eV": -2.76, "lower_mark_eV": -5.1, "upper_mark_eV": -0.3}, "Zr 4d": {"electrons_per_atom": 3.0, "centre_eV": -2.18, "lower_mark_eV": -4.9, "upper_mark_eV": -0.2}, "Pd 4d": {"electrons_per_atom": 9.2, "centre_eV": -3.98, "lower_mark_eV": -5.1, "upper_mark_eV": -2.5}}, "states_at_the_fermi_level_per_eV_per_atom": 0.88, "mean_states_per_eV_per_atom_in_ranges_from_the_fermi_level": {"−1.5 to 0 eV": 0.66, "−0.3 to 0 eV": 0.83, "0 to 0.3 eV": 0.94, "0 to 1.5 eV": 0.97}, "shares_at_the_fermi_level_percent": {"Hf 5d": 37, "Zr 4d": 32, "Pd 4d": 16, "the rest": 15}, "states_at_the_fermi_level_per_eV_per_atom_of_its_element": {"Hf 5d": 0.97, "Zr 4d": 1.7, "Pd 4d": 0.27}}, "structure": {"cell": {"a": 4.613, "b": 14.523, "c": 3.286}, "sites": [["Hf", "4i", 0, 0.3375, 0], ["Zr", "2a", 0, 0, 0], ["Pd", "2c", 0.5, 0, 0.5], ["Pd", "4j", 0, 0.1818, 0.5]], "relaxed_in": "r²SCAN", "starting_structure": "a calculated one from the Alexandria database"}, "ground_state": {"method": "r²SCAN", "program": "our DFT code", "energy_above_hull_meV_per_atom": 81, "magnetic_order": "antiferromagnetic", "kind_of_order_is_decided_in_this_method": false}, "notes_on_the_results": {"notes": ["Within 1.5 eV of the Fermi level the density of states, per eV and atom and averaged over about 0.1 eV, is highest (1.30) at +0.70 eV. It stays above half of that from −0.68 to +0.93 eV. Within 1.5 eV of the Fermi level it is lowest (0.46) at +1.00 eV.", "The remaining notes are on the crystal's structure and ground state.", "The magnetic order is undecided, since the lowest states are too close to rank with confidence. Only some starts reach its moments, and DFT often gives such a metal moments that the real one lacks, so this one's may not be real."]}, "run_times": {"this_property": ["Our DFT code, r²SCAN single point with density of states (12 atoms, 220 k-points, 1,440-point k-mesh for the density of states, spin-polarised): 1.8 min on 16 vCPUs (Intel Xeon)."]}}